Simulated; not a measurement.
{"formula": "LiRh3Sn5", "space_group": "Pbcm", "property": "Mössbauer parameters", "of": {"nucleus": "119Sn"}, "method": {"name": "r²SCAN", "program": "dft", "known_error": "In our tests its isomer shifts missed 27 measured ones by 0.12 mm/s on average, and its splittings were typically a quarter off, and too large for tin(II)."}, "notes": ["The parameters are for atoms at rest. Velocities are for the γ ray of 23.87 keV. The splitting has the sign of eQVzz, for the excited level's tabulated quadrupole moment Q of −132 mb (Stone, IAEA, INDC(NDS)-0833, 2021). A site's number counts its element's sites in the structure's order.", "The isomer shift is against CaSnO₃ or SnO₂, from the density at the nucleus by a straight line that is fitted to the measured shifts of 27 sites. How well it ranks similar crystals hasn't been tested.", "Spin–orbit coupling is left out, which can move the gradients at and beside Sn. In our tests it moved some heavy elements' by next to nothing, and Bi's in Bi₂Se₃ by over half.", "Where the asymmetry is near 1, the signs and Vzz's axis say little."], "values": {"sites": {"Sn1": {"isomer_shift_mm_per_s": 1.87, "quadrupole_splitting_mm_per_s": 1.9, "Vzz_1e21_V_per_m2": -21.7, "asymmetry": 0.57, "Vzz_axis": "towards a neighbouring Rh"}, "Sn2": {"isomer_shift_mm_per_s": 2.02, "quadrupole_splitting_mm_per_s": 1.99, "Vzz_1e21_V_per_m2": -22.4, "asymmetry": 0.69, "Vzz_axis": "at 28° to its shortest bond (to Rh)"}, "Sn3": {"isomer_shift_mm_per_s": 1.94, "quadrupole_splitting_mm_per_s": 0.75, "Vzz_1e21_V_per_m2": -8.18, "asymmetry": 0.84, "Vzz_axis": "at 46° to its shortest bond (to Rh)"}}, "mean_isomer_shift_mm_per_s": 1.96}, "structure": {"cell": {"a": 5.434, "b": 9.791, "c": 12.862}, "sites": [["Li", "4d", 0.0931, 0.1105, 0.25], ["Rh", "4d", 0.4048, 0.6972, 0.25], ["Rh", "8e", 0.1473, 0.5523, 0.0778], ["Sn", "4d", 0.341, 0.4264, 0.25], ["Sn", "8e", 0.1255, 0.6738, 0.6122], ["Sn", "8e", 0.3673, 0.1267, 0.0634]], "relaxed_in": "r²SCAN", "starting_structure": "a calculated one from the Materials Project"}, "ground_state": {"method": "r²SCAN", "program": "dft", "energy_above_hull_meV_per_atom": 0, "magnetic_order": "none"}, "notes_on_the_results": {"notes": ["By Löwdin's projections, Sn1's valence shell holds 1.43 s and 2.66 p electrons, of which the p orbital along the axis of Vzz holds 1.03 electrons, and the two across it 0.81 each on average; Sn2's valence shell holds 1.46 s and 2.52 p electrons, of which the p orbital along the axis of Vzz holds 0.99 electrons, and the two across it 0.77 each on average; Sn3's valence shell holds 1.43 s and 2.63 p electrons, of which the p orbital along the axis of Vzz holds 0.93 electrons, and the two across it 0.85 each on average. These counts move charge from anions to cations, so they compare only between sites with like neighbours, and to about 0.03 electron. In our tests such counts followed large changes of a gradient, but not always those of about 10%. In a few test crystals an s electron was worth about +3.6 mm/s of shift, and a p electron −0.4."]}, "run_times": {"this_property": ["r²SCAN single point with electric field gradients, 2 runs (36 atoms): 32 s (144 k-points) and 43 s (90 k-points) on 16 vCPUs (Intel Xeon).", "r²SCAN single point (36 atoms, 126 k-points): 89 s on 16 vCPUs (Intel Xeon).", "Together these used 44 vCPU-minutes."]}}